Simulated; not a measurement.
{"formula": "Tl2MoBr4Cl2", "space_group": "C2/m", "property": "electric field gradients and quadrupole couplings", "method": {"name": "r²SCAN+U+rVV10 (U = 2.7 eV on Mo)", "program": "dft", "known_error": "In our tests on 74 crystals, none a known magnet or with a U, 83 quadrupole couplings lay typically 10% from the measured ones, but small ones can be far off, and in four salts with nearly degenerate d orbitals Fe's Mössbauer splittings were mostly 1.6 to 3 times too large."}, "notes": ["The gradients are for atoms at rest. Vzz is the tensor's principal value of largest size. A coupling is the size of eQVzz/h, for the isotope's tabulated quadrupole moment Q (Stone, IAEA, INDC(NDS)-0833, 2021). A site's number counts its element's sites in the structure's order.", "Spin–orbit coupling is left out, which can move the gradients at and beside Tl. In our tests it moved some heavy elements' by next to nothing, and Bi's in Bi₂Se₃ by over half.", "We haven't compared a gradient at Tl with measurement, so the known error doesn't cover it.", "The gradients are those of the magnetic state, whose order, uneven filling of the orbitals or slight distortion can give a site a gradient or an asymmetry that the structure's symmetry forbids. Where it makes a site's atoms differ, the largest is given. An NQR line leaves out the hyperfine field of that order, which would split it.", "The remaining notes are on the crystal's structure and ground state.", "r²SCAN+U+rVV10 can choose the wrong magnetic order, or give one to a crystal that really has none.", "With a U, an order of the d orbitals can distort a crystal far more than it really does."], "caution": "Some of these results are doubtful; see the notes after them.", "structure": {"cell": {"a": 10.046, "b": 10.905, "c": 6.884, "beta": 136.5}, "sites": [["Tl", "4h", 0, 0.2639, 0.5], ["Mo", "2a", 0, 0, 0], ["Br", "4g", 0, 0.2382, 0], ["Br", "4i", 0.2005, 0, 0.9039], ["Cl", "4i", 0.288, 0, 0.4916]], "relaxed_in": "r²SCAN+U+rVV10 (U = 2.7 eV on Mo)", "starting_structure": "a calculated one from the Alexandria database"}, "values": {"sites": {"Tl": {"Vzz_1e21_V_per_m2": 1.19, "asymmetry": 0.99}, "Mo": {"Vzz_1e21_V_per_m2": -10.8, "asymmetry": 0.52, "isotope": "95Mo", "quadrupole_coupling_size_MHz": 5.72, "highest_NQR_line_MHz": 1.64}, "Br1": {"Vzz_1e21_V_per_m2": 21.7, "asymmetry": 0.07, "isotope": "79Br", "quadrupole_coupling_size_MHz": 162, "highest_NQR_line_MHz": 81.0}, "Br2": {"Vzz_1e21_V_per_m2": 21.8, "asymmetry": 0.31, "isotope": "79Br", "quadrupole_coupling_size_MHz": 163, "highest_NQR_line_MHz": 82.8}, "Cl": {"Vzz_1e21_V_per_m2": 9.73, "asymmetry": 0.57, "Vzz_axis": "towards a neighbouring Mo", "isotope": "35Cl", "quadrupole_coupling_size_MHz": 19.2, "highest_NQR_line_MHz": 10.1}}}, "ground_state": {"method": "r²SCAN+U+rVV10", "program": "dft", "energy_above_hull_meV_per_atom": 18, "magnetic_order": "antiferromagnetic"}, "notes_on_the_results": {"notes": ["By Löwdin's projections, Cl's p orbital along the axis of Vzz holds 1.69 electrons, and the two across it 1.84 each on average. These counts move charge from anions to cations, so they compare only between sites with like neighbours, and to about 0.03 electron. In our tests an imbalance of under 0.2 electron followed the gradient poorly.", "Where the asymmetry is near 1, Vzz's sign and axis say little.", "The remaining notes are on the crystal's structure and ground state.", "The electrons with a U may settle in several states, and this is the lowest that a search found in this cell.", "The gap in r²SCAN+U+rVV10 may be too narrow, but a U on Mo or W can also open a gap in a crystal that is really a metal."]}, "run_times": {"this_property": ["r²SCAN+U+rVV10 single point with electric field gradients (18 atoms, 72 k-points, spin-polarised): 53 s on 16 vCPUs (Intel Xeon).", "r²SCAN+U+rVV10 single point (18 atoms, 72 k-points, spin-polarised): 44 s on 16 vCPUs (Intel Xeon).", "Together these used 26 vCPU-minutes."]}}